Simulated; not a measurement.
{"formula": "Fr3Lu(PO4)2", "space_group": "P-3m1", "property": "point defect", "of": {"defect": "Mg on Lu's site"}, "method": {"name": "r²SCAN supercell at one k-point, searched from several starting structures in PBEsol, relaxed in VASP, given its energies by single points in our DFT code, corrected for its size, and set against HSE06's band edges", "program": "VASP 6.6.1 for the supercells' structures, with our DFT code for their energies, our DFT code for the band edges and the permittivity, and pydefect 0.10.1 for the correction", "known_error": "Twenty-four acceptors' levels were 0.26 eV from measured ones on average, and mostly too deep, and localised holes were up to 0.8 eV too deep; formation energies were 0.5 eV off for Schottky and Frenkel pairs, nearly all in halides, and a like calculation of neutral oxygen vacancies was 0.8 eV off. All those tests but the oxygen vacancies' had VASP's energies for the supercells, and not our DFT code's. The cells weren't relaxed again in our DFT code, which would usually change the energies only slightly. A capture's relaxation and emission peak are more sensitive to that."}, "notes": ["Charges from +1 to −1 were calculated, in a supercell of 56 atoms whose images lie 10.5 Å apart. There, at one mean-value k-point, away from Γ, VASP relaxed nine defect structures with PBEsol, and then, with r²SCAN, the best at each charge that the defect held. A relaxation stops, often at its first step in the second functional, once it is predicted to gain under 4 meV more in the first or 8 meV in the second, and that gain is counted. One that runs out of steps may have up to 50 meV left. The size correction (after Kumagai and Oba) uses a static permittivity of 9.5 to 11.4 by axis.", "The remaining notes are on the crystal's structure and ground state.", "Nearly all the compounds of Fr from which the hull is built are copies of like elements' compounds, so a missing competing phase is likelier than usual.", "The gap in r²SCAN is typically 20 to 30% too narrow, by our tests."], "caution": "Some of these results are doubtful; see the notes after them.", "structure": {"cell": {"a": 5.768, "c": 8.76}, "sites": [["Fr", "1a", 0, 0, 0], ["Fr", "2d", "1/3", "2/3", 0.2264], ["Lu", "1b", 0, 0, 0.5], ["P", "2d", "1/3", "2/3", 0.6967], ["O", "2d", "1/3", "2/3", 0.8714], ["O", "6i", 0.1865, 0.8135, 0.6382]], "relaxed_in": "r²SCAN", "starting_structure": "a guess, made by putting other elements into a known structure and scaling its cell"}, "values": {"host_band_gap_eV": 6.08, "stable_charges": [0, -1], "further_charges_may_be_stable": true, "transition_levels": [{"charges": "0/-1", "above_valence_band_eV": 1.65, "below_conduction_band_eV": 4.43, "kind": "hole localised at the defect"}], "formation_energy_with_fermi_level_at_valence_band_top_eV": {"0": 1.86, "-1": 3.52}, "formation_energy_with_fermi_level_in_mid_gap_eV": 0.48, "growth_for_these_energies": {"favours_the_defect": "most", "chemical_potentials_from_elements_at_0_K_eV": {"Mg": -5.66, "Lu": -8.88}, "in_equilibrium_with": ["O₂ gas at 1000 K and 1 bar", "solid Fr₄P₂O₇ (structure by analogy)", "solid FrMgPO₄ (structure by analogy)"]}, "unpaired_electrons": {"0": 1, "-1": 0}, "capture_of_a_carrier": {"charge_before": 0, "captures": "electron", "zero_phonon_line_eV": 4.43, "relaxation_energy_eV": 1.38, "mean_phonon_energy_meV": 70, "huang_rhys_factor": null, "classical_barrier_to_nonradiative_capture_eV": 1.69, "emission_peak_if_radiative_eV": 3.05, "emission_width_at_300_K_eV": 0.78}}, "ground_state": {"method": "r²SCAN", "program": "our DFT code", "energy_above_hull_meV_per_atom": 0, "magnetic_order": "none"}, "notes_on_the_results": {"notes": ["Aligned by the mean electrostatic potential, HSE06's valence-band top lies 0.81 eV below r²SCAN's, and its conduction-band bottom 0.09 eV above r²SCAN's, whose gap is 5.17 eV with the supercell's settings. These values leave out spin–orbit coupling, which hardly changes the ground state's gap. Unless it is said below, a deep level stays put while those edges move, so its depth changes by that edge's shift.", "The formation energies and levels are from single points in our DFT code with r²SCAN, at the same k-point, on the structures that VASP relaxed: the perfect cell's and the defect's at charges of 0 and −1, and also as the trapped hole distorts it. The elements' energies are our DFT code's too, as the chemical potentials are. The structures, the spins, the orbitals that decide which states count and the relaxation that follows a capture are VASP's. So are r²SCAN's own gap and band edges above, and the energy by which the perfect crystal traps a carrier, which therefore compares only roughly with the energies here. Any other structure's energy is VASP's, plus the two codes' difference at the nearest of those charges.", "At the level (0/−1) the hole is localised on a pair of O that were 2.51 Å apart. Its energy is taken from the orbital that it empties, in the distorted cell with that orbital filled, since r²SCAN would spread it out, and moves with the valence-band top from r²SCAN to HSE06. It isn't known whether the defect can turn positive, since no starting structure put a second hole into the first one's distortion.", "At a charge of −1, it has 6 O at 2.19 to 2.22 Å, where Lu had 6 O at 2.22 Å. At a charge of 0 the defect has the localised hole. It is shared by two O, which close from 2.51 to 2.28 Å and hold 53% and 37% of its orbital.", "At a charge of 0 the defect can capture an electron from the conduction-band bottom, which frees 4.43 eV. The atoms then move, by 8.6 amu^½ Å in mass-weighted distance, and give 1.38 eV to phonons, so the emission peaks at 3.05 eV. Of that relaxation, 0.41 eV is the correction for the cell's size, mostly for the ions' polarisation beyond it. The motion and its forces are only those within the cell. By the forces that set off that motion, the phonons' mean energy is 70 meV, and so the Huang–Rhys factor is 20. That makes the band 0.73 eV wide at half its height in the cold, and 0.78 eV at 300 K. The two states' parabolas cross 1.7 eV up, which is the classical barrier to capture without light. Any error in HSE06's gap passes into these energies. Stiff modes rule the phonons' mean energy, and far softer ones the atoms' motion, so that Huang–Rhys factor can't be trusted. In our tests in GaN, this method's emission peaks were 0.15 to 0.9 eV too low.", "By this method a hole also traps itself in the perfect crystal, by 0.91 eV, so no more than the rest of its depth binds it to the defect.", "O₂ is taken as no richer than at 1000 K and 1 bar, and all else is at 0 K. With the Fermi level less than 2.56 eV below the conduction-band bottom its energy is below zero, so it would form until it had pushed the Fermi level back.", "Only the nearest neighbours are listed, so longer bonds may be left out. HSE06 often makes so wide a gap too narrow, by a few tenths of an eV or, in the widest, by over 2 eV, so levels may lie further from one edge or both than is given, and one just inside the true gap may be missed. The edges' error also passes into the formation energies of charged states, and of those with a shallow or localised carrier."]}, "run_times": {"this_property": ["Our DFT code, r²SCAN single point, 5 runs: from 12 s (14 atoms, 48 k-points) to 3.1 min (56 atoms, 1 k-point, spin-polarised) on 4 vCPUs (Intel Xeon), summing to 6.8 min.", "Our DFT code, HSE06 single point with band energies (14 atoms, 36 k-points, bands at 2 k-points): 2.6 min on 16 vCPUs (Intel Xeon).", "Our DFT code, r²SCAN single point with band energies, 2 runs (14 atoms, 100 k-points): 16 s (bands at 4 k-points) and 24 s (bands at 14 k-points) on 4 vCPUs (Intel Xeon).", "Our DFT code, r²SCAN DFPT Γ-point phonons, permittivity and Born charges with their ground state (14 atoms, 48 k-points, 4×4×4 k-mesh for the field's response in a reduced basis): 3.2 min on 16 vCPUs (AMD EPYC).", "pydefect, finite-size charge corrections, 14 runs: 2 to 6 s each on 4 vCPUs, summing to 34 s.", "Its runs, timed or not, include those on the perfect crystal, and any on an element, but not those behind its hull of competing phases."]}}